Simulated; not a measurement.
{"formula": "RbNaSn2As2", "space_group": "P3m1", "property": "spin–orbit splittings at the band edges", "method": {"name": "r²SCAN with spin–orbit coupling", "program": "dft", "known_error": "In our tests on 11 semiconductors with no atom heavier than tellurium, r²SCAN's split-off energies were typically 5% under the measured ones (in Carrier and Wei, arXiv:cond-mat/0403409), while its gaps are usually too narrow, and its spin splittings have had only one test against measurement (Sakano et al., arXiv:1205.3005)."}, "notes": ["The bands, and so the gap, were made self-consistent with spin–orbit coupling, with no atom moved.", "Coordinates of k are in the reciprocal axes of the conventional cell."], "caution": "The crystal's structure or ground state is in some doubt; see the notes after the results.", "structure": {"cell": {"a": 4.086, "c": 12.379}, "sites": [["Rb", "1a", 0, 0, 0], ["Na", "1b", "1/3", "2/3", 0.4986], ["Sn", "1c", "2/3", "1/3", 0.3038], ["Sn", "1c", "2/3", "1/3", 0.7609], ["As", "1a", 0, 0, 0.6524], ["As", "1b", "1/3", "2/3", 0.1963]], "relaxed_in": "r²SCAN+rVV10", "starting_structure": "a calculated one from the Open Quantum Materials Database"}, "values": {"r²SCAN_gap_without_the_coupling_eV": 0.68, "r²SCAN_gap_with_the_coupling_eV": 0.64, "valence_top_at": "near k = (0.02, 0.02, 0)", "conduction_bottom_at": "near k = (0.01, 0, 0)", "valence_spin_splitting_meV": 48, "conduction_spin_splitting_meV": 9, "conduction_spin_splitting_coefficient_α_eV_Å": 0.58}, "ground_state": {"method": "r²SCAN+rVV10", "program": "dft", "energy_above_hull_meV_per_atom": 3, "magnetic_order": "none"}, "notes_on_the_results": {"notes": ["Without the coupling, neither edge is a threefold level that lies clear of the other bands, so no split-off energy is given.", "Spins at the valence edge: the band's two branches lie 48 meV apart. The edge lies 0.064 Å⁻¹ from Γ, where time reversal makes them meet, and 33 meV higher than the band there. The mean of the two branches is higher at the edge too, and without the coupling the edge already lies 0.09 Å⁻¹ from Γ. So it has been moved by something besides the splitting, and no linear coefficient describes it. Close to Γ the band's branches part by 2αk, with α of 0.59 eV Å across [0 0 1] and next to nothing along it, which doesn't count as the edge's.", "Spins at the conduction edge: the band's two branches lie 9.5 meV apart. The edge lies 0.008 Å⁻¹ from Γ, where time reversal makes them meet, and 2.1 meV lower than the band there. Near Γ they part by 2αk, with a linear coefficient α of 0.58 eV Å across [0 0 1] and next to nothing along it. The spins circle round the point at right angles to k, in Rashba's pattern. Their component along any one axis makes up at most 50% of their squared length, with each direction of k weighted by its splitting squared. Rashba's pattern makes up 100% of the spins' squared length, with the same weights.", "The remaining notes are on the crystal's structure and ground state.", "At its size, the gap in r²SCAN+rVV10 is typically 20 to 40% too narrow, by our tests, and can be under half the real one."]}, "run_times": {"this_property": ["r²SCAN single point, 2 runs (6 atoms): 6 s (72 k-points) and 13 s (225 k-points) on 4 vCPUs (Intel Xeon).", "r²SCAN single point with band energies, 2 runs (6 atoms, 144 k-points): 14 s (bands at 19 k-points) and 35 s (bands at 122 k-points) on 4 vCPUs (Intel Xeon).", "r²SCAN+SOC single point with band energies (6 atoms, 144 k-points, with a search for the band edges over many further k-points): 44 s on 16 vCPUs (Intel Xeon).", "Together these used 16 vCPU-minutes."]}}